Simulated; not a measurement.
{"formula": "Rb2YNpO6", "space_group": "Fm-3m", "property": "spin–orbit splittings at the band edges", "method": {"name": "r²SCAN with spin–orbit coupling", "program": "dft", "known_error": "In our tests on 11 semiconductors with no atom heavier than tellurium, r²SCAN's split-off energies were typically 5% under the measured ones (in Carrier and Wei, arXiv:cond-mat/0403409), while its gaps are usually too narrow, and its spin splittings have had only one test against measurement (Sakano et al., arXiv:1205.3005)."}, "notes": ["The bands, and so the gap, were made self-consistent with spin–orbit coupling, with no atom moved.", "The crystal has an inversion, which with time reversal keeps every level twofold, so no band's spins are split.", "The remaining notes are on the crystal's structure and ground state.", "Where empty 5f levels set the gap, that in r²SCAN can be far narrower than a hybrid functional's, and we haven't tested it against measurement.", "With spin–orbit coupling a gap in r²SCAN is usually too narrow, so it needn't be nearer the real one than the gap without."], "values": {"r²SCAN_gap_without_the_coupling_eV": 1.38, "r²SCAN_gap_with_the_coupling_eV": 1.07, "valence_top_at": "W", "conduction_bottom_at": "L", "valence_spin_splitting_meV": 0, "valence_spin_splitting_coefficient_α_eV_Å": 0, "conduction_spin_splitting_meV": 0, "conduction_spin_splitting_coefficient_α_eV_Å": 0}, "structure": {"cell": {"a": 8.598}, "sites": [["Rb", "8c", 0.25, 0.25, 0.25], ["Y", "4a", 0, 0, 0], ["Np", "4b", 0.5, 0.5, 0.5], ["O", "24e", 0.2647, 0, 0]], "relaxed_in": "r²SCAN", "starting_structure": "a calculated one from the Alexandria database"}, "ground_state": {"method": "r²SCAN", "program": "dft", "energy_above_hull_meV_per_atom": 21, "magnetic_order": "none"}, "notes_on_the_results": {"notes": ["Without the coupling, neither edge is a threefold level that lies clear of the other bands, so no split-off energy is given."]}, "run_times": {"this_property": ["r²SCAN+SOC single point with band energies (10 atoms, 4×4×4 k-mesh, with a search for the band edges over many further k-points): 31 s on 16 vCPUs (Intel Xeon)."]}}